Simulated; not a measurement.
{"formula": "ZrSe3", "space_group": "P2_1/m", "property": "relaxed structure and ground state", "method": {"name": "BLYP", "program": "dft", "in_general": "The crystal is relaxed with density functional theory in a plane-wave PAW code, using BLYP, a GGA functional, with spin. DFT starts from a learned potential's guess (PET-MAD or PET-OMat) where that lies near the starting structure, and from the starting structure too where the guess goes far. A few collinear magnetic orders are tried wherever a moment survives, and the relaxation keeps the starting symmetry unless such an order lowers it. All this is at 0 K, for perfectly ordered crystals, without zero-point energy, spin–orbit coupling, a Hubbard U or long-range dispersion forces."}, "caution": "Some of these results are doubtful; see the notes after them.", "values": {"volume_Å3_per_atom": 43.43, "density_g_per_cm3": 3.14, "formation_energy_eV_per_atom": -1.052, "band_gap_eV": 0.7, "least_direct_gap_eV": 0.84, "magnetic_order": "none"}, "structure": {"cell": {"a": 5.651, "b": 3.862, "c": 15.94, "beta": 92.87}, "sites": [["Zr", "2e", 0.2367, 0.25, 0.4056], ["Se", "2e", -0.0106, 0.25, 0.6985], ["Se", "2e", 0.5666, 0.25, 0.6985], ["Se", "2e", 0.7456, 0.25, 0.4686]], "relaxed_in": "BLYP", "starting_structure": "a measured one from the Crystallography Open Database", "before_relaxation": {"space_group": "P2_1/m", "cell": {"a": 5.41, "b": 3.77, "c": 9.45, "beta": 97.5}, "sites": [["Zr", "2e", 0.215, 0.25, 0.343], ["Se", "2e", 0.045, 0.25, 0.825], ["Se", "2e", 0.612, 0.25, 0.831], ["Se", "2e", 0.736, 0.25, 0.447]]}}, "measured": ["The calculation began from the structure of COD 1538873 (Naturwissenschaften 45, 416, 1958)."], "notes_on_the_results": {"notes": ["Relaxed ZrSe₃: space group P2_1/m, 8 atoms in the primitive cell, 43.43 Å³ per atom, 3.14 g/cm³", "Neighbours: Zr has 8 Se (2 at 2.78, 4 at 2.81 and 2 at 3.00 Å). Se1 has 1 Se at 2.39 Å and 2 Zr at 2.81 Å. Se2 has 1 Se at 2.39 Å and 2 Zr at 2.81 Å. Se3 has 4 Zr (2 at 2.78 and 2 at 3.00 Å). The shortest Zr–Zr distance is 3.86 Å.", "The strongest bonds, judged by their lengths, form layers.", "DFT ends in this structure from a learned potential's guess, which lay near the starting structure.", "Formation energy: −1.052 eV per atom, from hcp Zr (space group P6_3/mmc) and trigonal Se (space group P3_121).", "Magnetism: no moments survive from a start with parallel spins.", "Band gap (BLYP): 0.70 eV, indirect, from Γ to a point near k = (0.48, 0, −0.39). The least direct gap is 0.84 eV, at the zone-boundary point k = (0, 0, 0.5). Here k is in the reciprocal axes of the conventional cell."], "on_the_method": {"caveats": ["Its layers, chains or molecules are all but unbound in this functional, so its volume probably depends on where the relaxation stopped."]}}, "run_times": {"this_calculation": ["BLYP single point, 2 runs (8 atoms): 35 s (128 k-points, cell with vacuum) and 39 s (48 k-points, spin-polarised) on 4 vCPUs (Intel Xeon).", "BLYP relaxation, 2 runs (8 atoms): 3.6 min (60 k-points, cell with vacuum, 15 steps) and 8.2 min (96 k-points, 27 steps) on 4 vCPUs (Intel Xeon).", "BLYP relaxation (8 atoms, 120 k-points, 9 steps): 18 s on 16 vCPUs (AMD EPYC).", "BLYP single point with band energies (8 atoms, 70 k-points, bands at 137 k-points): 9 s on 16 vCPUs (AMD EPYC).", "BLYP single point with band energies, 5 runs (8 atoms, 70 k-points): from 16 s (bands at 15 k-points) to 25 s (bands at 68 k-points) on 4 vCPUs (Intel Xeon), summing to 1.7 min.", "Together these used 66 vCPU-minutes."]}}